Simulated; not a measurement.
{"formula": "Hf3Zr3GeSb2", "space_group": "P-62m", "property": "plasma frequency and Fermi velocity", "method": {"name": "r²SCAN", "program": "The DFT code and BoltzTraP2 26.3.1", "known_error": "In our tests on 28 metals, its plasma frequencies missed the measured ones by 13% in the median and were mostly too high, most of all in the magnets Fe and FeSn, at 1.7 and 2.6 times the measured."}, "notes": ["BoltzTraP2 interpolated the bands from 108 irreducible k-points. The sums over the Fermi surface are at 300 K, without spin–orbit coupling. The plasma frequency is Drude's, unscreened. All electrons are taken to have one mean free path λ, which isn't calculated. Correlations that make electrons heavier are left out."], "structure": {"cell": {"a": 7.516, "c": 3.935}, "sites": [["Hf", "3f", 0.243, 0, 0], ["Zr", "3g", 0.6004, 0, 0.5], ["Ge", "1b", 0, 0, 0.5], ["Sb", "2c", "1/3", "2/3", 0]], "relaxed_in": "r²SCAN", "starting_structure": "a calculated one from the Open Quantum Materials Database"}, "values": {"plasma_frequency_eV": 1.78, "rms_fermi_velocity_1e5_m_per_s": 3.23, "resistivity_times_mean_free_path_1e-16_ohm_m2": 52.4, "lowest_plasma_frequency_eV": 1.76, "highest_plasma_frequency_eV": 1.81, "resistivity_times_mean_free_path_along_best_axis_1e-16_ohm_m2": 52.1, "resistivity_times_mean_free_path_along_worst_axis_1e-16_ohm_m2": 53.2}, "ground_state": {"method": "r²SCAN", "program": "dft", "energy_above_hull_meV_per_atom": 0, "magnetic_order": "none"}, "notes_on_the_results": {"notes": ["The plasma frequency is 1.76 eV in the ab plane and 1.81 along c, with a root mean square of 1.78. On their own k-mesh, these sums have 0.25 states per eV and atom at the Fermi level.", "The resistivity times λ is 52.1 × 10⁻¹⁶ Ω m² in the ab plane and 53.2 along c, with a harmonic mean of 52.4."]}, "run_times": {"this_property": ["r²SCAN single point with band energies, 2 runs (9 atoms, 270 k-points): 32 s (bands at 49 k-points) and 45 s (bands at 108 k-points) on 4 vCPUs (AMD EPYC).", "r²SCAN single point with band energies (9 atoms, 270 k-points, bands at 320 k-points): 33 s on 16 vCPUs (AMD EPYC).", "BoltzTraP2, band interpolation and Boltzmann transport, 2 runs (9 atoms, 7 bands): 3 s (49 irreducible k-points) and 4 s (108 irreducible k-points) on 4 vCPUs (AMD EPYC).", "Together these used 14 vCPU-minutes."]}}